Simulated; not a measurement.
{"fragment": "CH3CH(CH2)NC(CH3)NC(CH2)CH2", "formula": "C8H13N2", "face": "Cu(111)", "about": "Part of a network of reactions for the thermal atomic layer deposition of Cu on itself. The slab was cut from the crystal at rev-vdW-DF2's lattice (a = 3.608 Å), and is 6.2 Å thick, with its lowest 50% of atoms held. In rev-vdW-DF2's tests of this slab with Cl, CO and an adatom, a finer k-mesh than the energies' moved an energy of adsorption by up to 0.02 eV (1.4%), a wider cell (where the site was the same) by 0.03 eV (2.2%), and more held layers by 0.04 eV (3.0%), where the percentages are of those energies' mean size.", "method": "Plane-wave PAW DFT. rev-vdW-DF2 made the structures and vibrations, from starts that learned potentials proposed, and r²SCAN+rVV10, optB88-vdW and RPBE are single points on those structures. optB88-vdW is close kin to rev-vdW-DF2, so their agreement shows little, and RPBE has no dispersion, so it binds large fragments too weakly. A star marks what is adsorbed. Each fragment is alone in its cell on a clean face, where a film that grows is crowded and rough. Energies are electronic, with no zero-point energy unless they say so. The slab is Cu100, with its lowest 50 atoms held, in a cell of 1.41 nm² by 25 Å, with a dipole correction. Its k-mesh is 2×2 shifted for structures and 3×3 shifted for energies, which are extrapolated from a Gaussian smearing of 0.2 eV. Each energy had a search for lower electronic states. rev-vdW-DF2's also tested for a magnet, and the other methods have spin only where it found one. Free molecules and solids were relaxed in rev-vdW-DF2 too, in cells and meshes of their own, and each method has one cutoff for them and the slab. Atoms count as bonded within 1.22 times the sum of their covalent radii plus 0.1 Å, and hollows of different stacking aren't told apart. Wavenumbers are with the slab held still, so by the reduced mass the stretch of a bond to one of its atoms is too low, by up to about half where that atom is much the lighter.", "search": "The learned potential PET-MAD relaxed 112 starts, which were made by docking it at random sites. It then tried 96 changes to the lowest. Another learned potential relaxed 144 more starts. DFT relaxed 4 of the proposed structures.", "known_errors": ["Against 9 binding energies of H, O and small molecules on Ru, Rh and Ir, derived from measurements, the mean absolute error was 0.33 eV (29% of the mean size) in rev-vdW-DF2, 0.49 (43%) in r²SCAN+rVV10, 0.33 (29%) in optB88-vdW and 0.29 (25%) in RPBE. In rev-vdW-DF2, all of them were too strong. RPBE's error is mostly that of NH₃ and two alkanes, which it binds too weakly or not at all. In rev-vdW-DF2, 7 differences between them of over 0.2 eV (0.61 on average) were 25% off, and 100% had the right sign. So rev-vdW-DF2 missed our pass mark (0.2 eV and 25%, with differences under 50% off and 85% right in sign). Trends between faces are barely tested. No measured case had a halogen, a precursor or a large ligand, or was on Mo or a compound.", "A random 75 early fragments were searched again, about three times as hard and from another seed. In rev-vdW-DF2 that found a state over 0.1 eV lower (3% of a mean formation energy) in 6 of them, by at most 0.8 eV. The larger ones among them had had about 50 to 65 starts on PET-MAD, where later ones have 112."], "first_starts_that_became_something_else_on_PET-MAD": {"cyclo[C(CH2)CH2N(CH(CH2)(CH3))C(CH3)N]*": 3, "cyclo[C(CH2)CH2CH2CH(CH3)NC(CH3)N]*": 3, "cyclo[CH(CH3)CH2N(C(CH3)(NC(CH2)2))]*": 3, "cyclo[C(CH3)N(C(CH2)2)CH2CH(CH3)N]*": 2, "others": 4}, "formation_energy_eV": {"reaction": "8 CH4(g) + 2 NH3(g) → CH3CH(CH2)NC(CH3)NC(CH2)CH2* + 12.5 H2(g)", "rev-vdW-DF2": 8.39, "r²SCAN+rVV10": 8.94, "optB88-vdW": 8.22, "RPBE": 12.0, "range": "3.78 eV, 40% of their mean size (0.72 eV without RPBE)", "signs": "agree"}, "in_rev-vdW-DF2": {"bonded": "C to 1 Cu (×3); N to 1 Cu (×2)", "bonds_to_the_slab_Å": {"C1–Cu(s)": [2.16], "C5–Cu(s)": [2.07], "N8–Cu(s)": [1.95], "N14–Cu(s)": [1.98], "C17–Cu(s)": [2.04]}, "own_bonds_Å": {"C1–C4": 1.41, "C4–C5": 1.45, "C4–N8": 1.4, "N8–C9": 1.35, "C9–C10": 1.51, "C9–N14": 1.32, "N14–C15": 1.47, "C15–C17": 1.53, "C15–C20": 1.53}, "bader_charge_e": -0.89, "bader_charges_e": {"C1": -0.16, "C4": 0.34, "C5": -0.17, "N8": -1.16, "C9": 1.03, "C10": 0.02, "N14": -1.11, "C15": 0.36, "C17": -0.21, "C20": 0.02}, "work_function_eV": {"clean": 5.04, "with_it": 4.08}, "d_band_centre_of_the_bonded_atoms_when_clean_eV": -2.45, "largest_move_of_a_slab_atom_Å": 0.17, "wavenumbers_cm-1": "48 59 87 95 119 137 162 191 205 238 267 275 283 318 368 400 422 482 493 527 560 567 589 645 692 725 783 822 823 878 898 944 960 977 987 1003 1024 1042 1090 1123 1160 1252 1261 1289 1298 1342 1351 1383 1389 1405 1414 1423 1429 1435 1439 1478 2852 2876 2895 2954 2960 2967 2997 3008 3010 3028 3050 3075 3114", "poses_and_their_eV_above_it_on_the_structures_mesh": [["C to 1 Cu (×3); N to 1 Cu (×2)", 0.0], ["C to 1 Cu (×3); N to 2 Cu; N to 1 Cu; C to 2 Cu", 0.11], ["C to 1 Cu (×3); N to 1 Cu; N to 2 Cu", 0.12]], "structure_Å": "C1 0.00 0.00 2.29; H2 -0.03 -1.07 2.50; H3 0.87 0.54 2.67; C4 -1.22 0.69 2.16; C5 -1.31 2.14 2.12; H6 -2.27 2.54 2.48; H7 -0.44 2.66 2.52; N8 -2.40 -0.01 1.89; C9 -2.88 -1.04 2.62; C10 -2.54 -1.11 4.09; H11 -2.07 -2.07 4.34; H12 -1.85 -0.30 4.37; H13 -3.45 -1.02 4.70; N14 -3.70 -1.90 2.04; C15 -4.47 -2.88 2.82; H16 -3.95 -3.08 3.77; C17 -4.56 -4.22 2.09; H18 -3.59 -4.74 2.19; H19 -5.31 -4.87 2.57; C20 -5.84 -2.30 3.18; H21 -6.44 -2.12 2.26; H22 -5.75 -1.34 3.70; H23 -6.41 -3.00 3.81; Cu(s) -0.03 0.20 0.14; Cu(s) -1.38 2.52 0.09; Cu(s) -2.76 0.25 -0.01; Cu(s) -3.97 -1.96 0.09; Cu(s) -5.20 -4.20 0.16"}, "run_times": ["a search for a fragment's poses with the learned potential PET-MAD (123 atoms): 1,434 s on 16 vCPUs (Intel Xeon).", "relaxations with a learned potential, and not DFT (123 atoms): 44 s on one shared H100.", "rev-vdW-DF2 relaxation of a slab, 5 runs (100 to 123 atoms): 52 to 1,698 s each on 16 vCPUs (AMD EPYC, Intel Xeon).", "rev-vdW-DF2 single point on a slab, with a search for lower electronic states, 3 runs (100 to 123 atoms): 39 to 1,183 s each on 16 vCPUs (AMD EPYC, Intel Xeon).", "r²SCAN+rVV10 single point on a slab, with a search for lower electronic states, 2 runs (100 to 123 atoms): 264 to 473 s each on 16 vCPUs (AMD EPYC).", "optB88-vdW single point on a slab, with a search for lower electronic states, 2 runs (100 to 123 atoms): 194 to 394 s each on 16 vCPUs (Intel Xeon).", "RPBE single point on a slab, with a search for lower electronic states, 2 runs (100 to 123 atoms): 113 to 118 s each on 16 vCPUs (AMD EPYC, Intel Xeon).", "rev-vdW-DF2 force constants of an adsorbate by finite differences in the DFT code, 4 runs (123 atoms): 1,548 to 4,980 s each on 16 vCPUs (AMD EPYC, Intel Xeon)."]}